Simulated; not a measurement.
{"formula": "CrRh4", "space_group": "I4/m", "property": "relaxed structure and formation energy", "method": {"name": "r²SCAN", "program": "dft", "known_error": "On magnetic metals in our tests, it missed measured formation enthalpies by 0.08 eV per atom and volumes by 2% on average. Its competing phases and elements may have used one too. Put on one zero, their energies agreed within 0.13 meV per atom in nine of ten, but about one magnetic run in fifty ended in another state."}, "notes": ["A learned potential took the relaxation's first steps, and DFT finished it. No distortion of lower symmetry was looked for, except any that an order of spins or orbitals brings, so the crystal may be unstable against one.", "The hull is built from a list of measured and predicted phases of these elements, in the same method. Most of those were relaxed by a learned potential and then loosely by DFT, which in a few left the potential's cell as it was.", "In our tests the cohesive energies of 22 transition metals missed by 0.4 eV per atom on average, and a compound carries its elements' errors in proportion.", "The states at the Fermi level are averaged over about 0.1 eV.", "The formation energy is relative to antiferromagnetic bcc Cr and fcc Rh.", "Our list of phases has no other structure of this formula, so none was compared.", "r²SCAN puts the magnetic metals Cr, Fe and Co too low in energy beside many of their compounds, so one that has been made can seem unstable, most of all where that element is among its competing phases. In our tests, the formation energies of CoSb, Co₂P, Zr₂Co, HfCo₂, FeGe, FeSi and Cr₃Si lay about 0.1 to 0.2 eV per atom above measured ones, but those of Pt's alloys with Cr or Fe (CrPt₃, FePt, FePt₃ and Fe₃Pt) lay about as far below.", "r²SCAN can give a metal moments that are too large, or that the real one lacks, and can choose the wrong order."], "structure": {"cell": {"a": 5.986, "c": 3.806}, "sites": [["Cr", "2a", 0, 0, 0], ["Rh", "8h", 0.2003, 0.398, 0]], "relaxed_in": "r²SCAN", "before_relaxation": {"source": "a calculated one from the Alexandria database", "space_group": "I4/m", "cell": {"a": 6.023, "c": 3.827}, "sites": [["Cr", "2a", 0, 0, 0], ["Rh", "8h", 0.2013, 0.3974, 0]]}}, "values": {"formation_energy_eV_per_atom": -0.088, "energy_above_hull_meV_per_atom": 36, "cohesive_energy_eV_per_atom": 5.14, "band_gap_eV": 0.0, "states_at_fermi_level_per_eV_per_atom": 0.9, "unenhanced_sommerfeld_coefficient_mJ_per_K2_per_mol_of_atoms": 2.12, "density_g_per_cm3": 11.29, "volume_Å3_per_atom": 13.64, "magnetic_order": "ferromagnetic", "kind_of_order_is_decided_in_this_method": true, "net_moment_μB_per_formula_unit": 1.76, "dimensions_of_bonding": 3, "is_polar": false, "nearest_neighbours_Å": {"Cr–Rh": 2.67}, "neighbours": {"Cr": "12 Rh (4 at 2.67 and 8 at 2.69 Å) [cuboctahedron]", "Rh": "3 Cr (1 at 2.67 and 2 at 2.69 Å) and 9 Rh (2 at 2.67, 2 at 2.68 and 5 at 2.69 Å) [cuboctahedron]"}, "shortest_distances_of_other_pairs_Å": {"Cr–Cr": 3.81}, "lowest_mixture_of_other_formulas": [{"formula": "CrRh3", "space_group": "Pm-3m", "share_of_atoms": 0.8, "formation_energy_eV_per_atom": -0.155, "structure_is_from": "the Materials Project"}, {"formula": "Rh", "share_of_atoms": 0.2}], "energy_above_that_mixture_meV_per_atom": 36}, "notes_on_the_results": {"notes": ["The relaxed crystal is itself among the listed phases, one from Alexandria."]}, "run_times": {"relaxation_and_ground_state": ["The learned potential PET-OMat, first guess at the structure, which DFT may not use (5 atoms): 8 s on 4 vCPUs (Intel Xeon).", "r²SCAN single point, 2 runs (5 atoms, spin-polarised): 13 s (160 k-points) and 21 s (640 k-points, light settings) on 4 vCPUs (AMD EPYC).", "r²SCAN relaxation, 2 runs (spin-polarised): 8 s (5 atoms, 640 k-points, 6 steps) and 11 s (10 atoms, 300 k-points, 5 steps) on 16 vCPUs (AMD EPYC).", "r²SCAN single point, 6 runs: from 6 s (5 atoms, 640 k-points, light settings) to 16 s (5 atoms, 1,296 k-points, spin-polarised) on 4 vCPUs (AMD EPYC), summing to 63 s.", "r²SCAN single point, 6 runs (spin-polarised): from 7 s (10 atoms, 320 k-points, light settings) to 38 s (20 atoms, 384 k-points, light settings) on 16 vCPUs (AMD EPYC), summing to 82 s.", "r²SCAN single point with band energies (5 atoms, 1,296 k-points, bands at 414 k-points, spin-polarised): 13 s on 16 vCPUs (AMD EPYC).", "Together these used 37 vCPU-minutes."]}}